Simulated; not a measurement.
{"formula": "MgZrZnAl", "space_group": "Pmmm", "property": "Bader charges", "method": {"name": "r²SCAN, with Bader's analysis of the density", "program": "our DFT code", "known_error": "In our tests on over 100 crystals, our DFT code's and VASP's mean charges of an element differed by 0.01 e in the median, and by about 0.3 e at most, in perchlorates, where our DFT code's match a calculation with all the electrons."}, "notes": ["A Bader charge is not an oxidation state: in a salt it's usually smaller, and in an alloy it also counts how the atoms share the space.", "Our own script averages the atoms' charges, and gives any maximum of the density on a bond between two like atoms of a non-metal or metalloid to those atoms.", "Electrons between the atoms, as in an electride, count as an atom's unless the density has a maximum there."], "values": {"mean_charges_e": {"Mg": 1.49, "Zr": 0.81, "Zn": -1.26, "Al": -1.04}, "mean_basin_volumes_Å3": {"Mg": 6.2, "Zr": 18.6, "Zn": 23.4, "Al": 23.9}}, "structure": {"cell": {"a": 4.013, "b": 4.162, "c": 4.321}, "sites": [["Mg", "1a", 0, 0, 0], ["Zr", "1g", 0, 0.5, 0.5], ["Zn", "1f", 0.5, 0.5, 0], ["Al", "1d", 0.5, 0, 0.5]], "relaxed_in": "r²SCAN", "starting_structure": "a calculated one from the Alexandria database"}, "ground_state": {"method": "r²SCAN", "program": "our DFT code", "energy_above_hull_meV_per_atom": 55, "magnetic_order": "none"}, "run_times": {"this_property": ["Our DFT code, r²SCAN single point with Bader charges (4 atoms, 2,904 k-points): 30 s on 4 vCPUs (AMD EPYC)."]}}